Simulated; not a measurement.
{"material": "W(110) on Mo₂N(100) (anti-anatase structure)", "family": "metal films on conducting carbides and nitrides", "design": {"metal": "W(110)", "substrate": "Mo2N(100)"}, "interface": "W(110) on Mo₂N(100) (anti-anatase structure)", "metal_structure": "bcc", "model": "A clean film on a clean face, at 0 K. It is strained to a common cell with at least six of its atoms to a layer, and never to a smaller one or a multiple of that, even where the two lattices match, so it usually meets the face at many different sites. The work of adhesion is the work to part them, or twice the metal's surface energy if that is less. The contact angle follows from it by the Young–Dupré equation.", "method": "r²SCAN+rVV10 with PAW at 450 eV, in the DFT code. The learned potential PET-MAD searched for the face's reconstruction and the film's placing, and DFT relaxed the lowest that it found, with the ceramic's lower half held and the film's outer layers rigid. There is no dipole correction. Each material's crystal and surface energy, and an insulator's band edges, were calculated once beforehand, and aren't among this design's timed runs.", "check_against_measurements": {"summary": "The work of adhesion was compared with published wetting, mostly read at second hand (Samsonov 1980, Xiao 1996, Nicholas 1998, Frage 2002, and others). Nearly all is of liquid drops, whose works were divided by 0.78, the median ratio of the liquids' measured tensions to the calculated surface energies. Only six pairs on these crystals were scored, too few for a verdict. Changes between Ag, Cu, Co and Ni on TiN were 0.89 J/m² off, against 1.68 for predicting none. The one change of substrate was 2.7 J/m² off, against a single doubtful angle for Co on ZrN, so the least change is supported only for a change of metal. On TiN and TiC, Ag, Cu, Co and Sn came out 0.5 to 1.2 J/m² too high. Pairs that reacted in the laboratory or were disputed were left out, though some are allowed here, such as Co on TiC. The angle was not scored, and the height is unchecked. Those six are all on the rock salt structure. Two that were found later, Cu on Mo₂C and Ag on Ti₂SnC, were missed by 0.1 and 0.2 J/m². The second was calculated to wet fully, so its value is just twice silver's surface energy. The other structures are unchecked, as are films of Sb, Bi and compounds.", "properties": {"work of adhesion": {"bar": "missed, with an error in a change of 1.30 J/m² where at most 0.45 was allowed, on 4 independent changes where 8 were needed", "least_change_taken_as_resolved": "1.5 J/m²"}}}, "known_limit": "The work to part is the strained film's, while the metal's surface energy is the unstrained one. The contact angle, the cap on the work of adhesion and any interface energy therefore mix the two, and may be biased where the strain changes the film's area by over 5%, as it does in this cell. The size of that bias wasn't calculated.", "work_of_adhesion_J_per_m2": 4.57, "work_to_part_J_per_m2": 4.57, "work_to_part_before_sides_relax_J_per_m2": 5.1, "work_to_part_by_PET_MAD_J_per_m2": 3.82, "given_back_as_sides_relax_J_per_m2": {"film": 0.17, "ceramic": 0.35}, "contact_angle_degrees": 80, "metal_surface_energy_J_per_m2": 3.91, "ceramic_surface_energy_mean_of_both_faces_J_per_m2": 2.39, "first_layer_above_highest_ceramic_atom_angstrom": 2.27, "first_layer_to_nearest_ceramic_atom": {"W–Mo": {"least_angstrom": 2.58, "mean_angstrom": 2.7, "film_atoms": 9, "film_atoms_near_the_least": 9, "near_means_within_angstrom": 0.35}, "W–N": {"least_angstrom": 2.15, "mean_angstrom": 3.0, "film_atoms": 9, "film_atoms_near_the_least": 2, "near_means_within_angstrom": 0.35}}, "in_the_top_angstrom_of_a_cell_of_the_bare_face": "2 N and 4 Mo", "area_angstrom2": 67.1, "film_principal_strains": [0.0344, 0.0207], "angle_as_laid_between_film_shortest_in_plane_bond_and_face_shortest_repeat_degrees": 0.0, "k_mesh": [3, 3, 1], "crystals": ["Mo₂N is indexed in I41/amd, with a = 4.248 Å, c = 7.903 Å, as DFT relaxed it. It started from the Crystallography Open Database's entry 1541975, which PET-MAD relaxed first."], "structure_relaxed_by_PET_MAD": {"cell_angstrom": [[0.0, 7.903, 0.0], [-8.495, 0.0, 0.0], [0.0, 0.0, 26.496]], "elements": ["Mo", "Mo", "Mo", "Mo", "Mo", "Mo", "Mo", "Mo", "N", "N", "N", "N", "Mo", "Mo", "Mo", "Mo", "Mo", "Mo", "Mo", "Mo", "N", "N", "N", "N", "Mo", "Mo", "Mo", "Mo", "Mo", "Mo", "Mo", "Mo", "N", "N", "N", "N", "Mo", "Mo", "Mo", "Mo", "Mo", "Mo", "Mo", "Mo", "N", "N", "N", "N", "W", "W", "W", "W", "W", "W", "W", "W", "W", "W", "W", "W", "W", "W", "W", "W", "W", "W", "W", "W", "W", "W", "W", "W", "W", "W", "W", "W", "W", "W", "W", "W", "W", "W", "W", "W"], "positions_angstrom": [[-2.122, 0.014, 5.732], [-6.37, 0.014, 5.732], [-2.123, 4.14, 5.71], [-6.371, 4.14, 5.71], [-4.248, 1.969, 5.732], [-8.495, 1.969, 5.732], [-4.247, 5.746, 5.711], [-8.494, 5.746, 5.711], [-2.124, 2.104, 5.5], [-6.372, 2.104, 5.5], [-4.247, 7.781, 5.5], [-8.495, 7.781, 5.5], [-4.248, 3.841, 7.729], [0.0, 3.841, 7.729], [-4.248, 0.11, 7.729], [0.0, 0.11, 7.729], [-2.124, 6.038, 7.729], [-6.372, 6.038, 7.729], [-2.124, 1.866, 7.729], [-6.372, 1.866, 7.729], [-4.248, 5.928, 7.729], [0.0, 5.928, 7.729], [-2.124, 3.952, 7.729], [-6.372, 3.952, 7.729], [-2.13, 7.724, 9.86], [-6.375, 7.75, 9.892], [-2.126, 4.01, 9.902], [-6.375, 4.051, 9.9], [-4.241, 2.141, 9.89], [0.009, 2.166, 9.861], [-4.244, 5.836, 9.9], [0.003, 5.876, 9.906], [-2.114, 1.913, 9.876], [-6.366, 1.937, 9.858], [-4.256, 0.049, 9.857], [-0.013, 0.07, 9.876], [-4.175, 3.937, 11.956], [-8.514, 4.013, 11.905], [-4.335, 0.056, 12.029], [-8.43, 0.284, 12.059], [-2.107, 5.873, 11.91], [-6.441, 5.948, 11.965], [-2.183, 1.7, 12.065], [-6.282, 1.929, 12.028], [-4.249, 5.953, 11.968], [-0.038, 6.134, 12.095], [-2.089, 3.753, 12.094], [-6.368, 3.935, 11.974], [-6.752, 8.822, 14.361], [-5.698, 6.312, 14.485], [-4.925, 11.511, 14.483], [-9.555, 8.907, 14.408], [-8.604, 6.243, 14.239], [-7.62, 11.471, 14.438], [-3.872, 8.993, 14.356], [-11.495, 6.348, 14.435], [-10.516, 11.569, 14.238], [-5.779, 10.204, 16.596], [-4.842, 7.611, 16.599], [-3.868, 4.948, 16.577], [-8.612, 10.234, 16.558], [-7.687, 7.571, 16.558], [-6.753, 4.965, 16.58], [-11.431, 10.244, 16.557], [-10.504, 7.581, 16.559], [-9.558, 4.956, 16.531], [-6.728, 8.907, 18.761], [-5.784, 6.273, 18.761], [-4.84, 11.542, 18.761], [-9.56, 8.907, 18.761], [-8.616, 6.273, 18.761], [-7.672, 11.542, 18.761], [-3.896, 8.907, 18.761], [-11.448, 6.273, 18.761], [-10.504, 11.542, 18.761], [-5.784, 10.224, 20.996], [-4.84, 7.59, 20.996], [-3.896, 4.956, 20.996], [-8.616, 10.224, 20.996], [-7.672, 7.59, 20.996], [-6.728, 4.956, 20.996], [-11.448, 10.224, 20.996], [-10.504, 7.59, 20.996], [-9.56, 4.956, 20.996]]}, "structure_relaxed_by_DFT": {"cell_angstrom": [[0.0, 7.903, 0.0], [-8.495, 0.0, 0.0], [0.0, 0.0, 26.496]], "elements": ["Mo", "Mo", "Mo", "Mo", "Mo", "Mo", "Mo", "Mo", "N", "N", "N", "N", "Mo", "Mo", "Mo", "Mo", "Mo", "Mo", "Mo", "Mo", "N", "N", "N", "N", "Mo", "Mo", "Mo", "Mo", "Mo", "Mo", "Mo", "Mo", "N", "N", "N", "N", "Mo", "Mo", "Mo", "Mo", "Mo", "Mo", "Mo", "Mo", "N", "N", "N", "N", "W", "W", "W", "W", "W", "W", "W", "W", "W", "W", "W", "W", "W", "W", "W", "W", "W", "W", "W", "W", "W", "W", "W", "W", "W", "W", "W", "W", "W", "W", "W", "W", "W", "W", "W", "W"], "positions_angstrom": [[-2.122, 0.014, 5.732], [-6.37, 0.014, 5.732], [-2.123, 4.14, 5.71], [-6.371, 4.14, 5.71], [-4.248, 1.969, 5.732], [-8.495, 1.969, 5.732], [-4.247, 5.746, 5.711], [-8.494, 5.746, 5.711], [-2.124, 2.104, 5.5], [-6.372, 2.104, 5.5], [-4.247, 7.781, 5.5], [-8.495, 7.781, 5.5], [-4.248, 3.841, 7.729], [0.0, 3.841, 7.729], [-4.248, 0.11, 7.729], [0.0, 0.11, 7.729], [-2.124, 6.038, 7.729], [-6.372, 6.038, 7.729], [-2.124, 1.866, 7.729], [-6.372, 1.866, 7.729], [-4.248, 5.928, 7.729], [0.0, 5.928, 7.729], [-2.124, 3.952, 7.729], [-6.372, 3.952, 7.729], [-2.125, 7.729, 9.856], [-6.376, 7.752, 9.901], [-2.135, 4.019, 9.892], [-6.342, 4.042, 9.894], [-4.243, 2.128, 9.899], [0.002, 2.154, 9.855], [-4.277, 5.839, 9.892], [0.011, 5.863, 9.893], [-2.111, 1.928, 9.879], [-6.364, 1.942, 9.846], [-4.255, 0.035, 9.848], [-0.012, 0.051, 9.881], [-4.177, 3.896, 11.955], [-8.514, 3.951, 11.897], [-4.324, 0.025, 12.006], [-8.436, 0.24, 12.046], [-2.107, 5.933, 11.901], [-6.44, 5.98, 11.962], [-2.183, 1.744, 12.045], [-6.295, 1.953, 12.005], [-4.246, 5.925, 11.986], [-0.03, 6.084, 12.084], [-2.093, 3.804, 12.083], [-6.373, 3.953, 11.996], [-6.755, 8.824, 14.326], [-5.716, 6.312, 14.452], [-4.911, 11.507, 14.45], [-9.559, 8.907, 14.366], [-8.604, 6.244, 14.224], [-7.634, 11.479, 14.409], [-3.872, 8.988, 14.321], [-11.484, 6.336, 14.41], [-10.516, 11.568, 14.223], [-5.787, 10.198, 16.561], [-4.837, 7.619, 16.562], [-3.879, 4.952, 16.534], [-8.615, 10.232, 16.521], [-7.684, 7.562, 16.521], [-6.746, 4.96, 16.536], [-11.437, 10.252, 16.519], [-10.505, 7.582, 16.52], [-9.56, 4.955, 16.498], [-6.728, 8.907, 18.721], [-5.784, 6.273, 18.721], [-4.84, 11.542, 18.721], [-9.56, 8.907, 18.721], [-8.616, 6.273, 18.721], [-7.672, 11.542, 18.721], [-3.896, 8.907, 18.721], [-11.448, 6.273, 18.721], [-10.504, 11.542, 18.721], [-5.784, 10.225, 20.956], [-4.84, 7.59, 20.956], [-3.896, 4.956, 20.956], [-8.616, 10.225, 20.956], [-7.672, 7.59, 20.956], [-6.728, 4.956, 20.956], [-11.448, 10.225, 20.956], [-10.504, 7.59, 20.956], [-9.56, 4.956, 20.956]]}, "run_times": ["search of a film's placings with PET-MAD (84 atoms): 67 s on 16 vCPUs (AMD EPYC).", "r²SCAN+rVV10 relaxation of a slab, 5 runs (36 to 84 atoms): 24 to 698 s each on 16 vCPUs (AMD EPYC, Intel Xeon)."]}